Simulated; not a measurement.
{"formula": "RuPd2In3", "space_group": "P4/mmm", "property": "Bader charges", "method": {"name": "r²SCAN, with Bader's analysis of the density", "program": "our DFT code", "known_error": "In our tests on over 100 crystals, our DFT code's and VASP's mean charges of an element differed by 0.01 e in the median, and by about 0.3 e at most, in perchlorates, where our DFT code's match a calculation with all the electrons."}, "notes": ["A Bader charge is not an oxidation state: in a salt it's usually smaller, and in an alloy it also counts how the atoms share the space.", "Our own script averages the atoms' charges, and gives any maximum of the density on a bond between two like atoms of a non-metal or metalloid to those atoms.", "Electrons between the atoms, as in an electride, count as an atom's unless the density has a maximum there."], "structure": {"cell": {"a": 3.207, "c": 9.959}, "sites": [["Ru", "1a", 0, 0, 0], ["Pd", "2g", 0, 0, 0.3293], ["In", "1d", 0.5, 0.5, 0.5], ["In", "2h", 0.5, 0.5, 0.159]], "relaxed_in": "r²SCAN", "starting_structure": "a calculated one from the Alexandria database"}, "values": {"mean_charges_e": {"Ru": -0.64, "Pd": -0.6, "In": 0.61}, "mean_basin_volumes_Å3": {"Ru": 18.1, "Pd": 18.4, "In": 15.8}}, "ground_state": {"method": "r²SCAN", "program": "our DFT code", "energy_above_hull_meV_per_atom": 71, "magnetic_order": "none"}, "run_times": {"this_property": ["Our DFT code, r²SCAN single point with Bader charges (6 atoms, 864 k-points): 31 s on 4 vCPUs (Intel Xeon)."]}}